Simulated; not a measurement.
{"formula": "Sc5Pb3", "space_group": "P6_3/mcm", "property": "plasma frequency and Fermi velocity", "method": {"name": "r²SCAN", "program": "The DFT code and BoltzTraP2 26.3.1", "known_error": "In our tests on 28 metals, its plasma frequencies missed the measured ones by 13% in the median and were mostly too high, most of all in the magnets Fe and FeSn, at 1.7 and 2.6 times the measured."}, "notes": ["BoltzTraP2 interpolated the bands from 330 irreducible k-points. The sums over the Fermi surface are at 300 K, without spin–orbit coupling. The plasma frequency is Drude's, unscreened. All electrons are taken to have one mean free path λ, which isn't calculated. Correlations that make electrons heavier are left out.", "These are the figures of the magnetic order that is given, and can change much with that order."], "caution": "The crystal's structure or ground state is in some doubt; see the notes after the results.", "structure": {"cell": {"a": 8.509, "c": 6.188}, "sites": [["Sc", "4d", "1/3", "2/3", 0], ["Sc", "6g", 0.2361, 0, 0.25], ["Pb", "6g", 0.6072, 0, 0.25]], "relaxed_in": "r²SCAN", "starting_structure": "a measured one from the Crystallography Open Database"}, "values": {"plasma_frequency_eV": 1.52, "rms_fermi_velocity_1e5_m_per_s": 1.94, "resistivity_times_mean_free_path_1e-16_ohm_m2": 43.5, "lowest_plasma_frequency_eV": 1.47, "highest_plasma_frequency_eV": 1.61, "resistivity_times_mean_free_path_along_best_axis_1e-16_ohm_m2": 36.6, "resistivity_times_mean_free_path_along_worst_axis_1e-16_ohm_m2": 48.0, "spin_polarisation_of_current_percent": 36}, "ground_state": {"method": "r²SCAN", "program": "dft", "energy_above_hull_meV_per_atom": 0, "magnetic_order": "ferromagnetic", "kind_of_order_is_decided_in_this_method": false}, "notes_on_the_results": {"notes": ["The plasma frequency is 1.47 eV in the ab plane and 1.61 along c, with a root mean square of 1.52.", "The resistivity times λ is 48.0 × 10⁻¹⁶ Ω m² in the ab plane and 36.6 along c, with a harmonic mean of 43.5.", "The mean plasma frequency is 1.25 eV for the majority spin and 0.86 eV for the minority spin, which add in squares. In these sums the two spins have 0.29 and 0.28 states per eV and atom, with root-mean-square velocities of 2.24 and 1.58 × 10⁵ m/s. With one relaxation time, the current's spin polarisation is 36%, in favour of the majority spin.", "The remaining notes are on the crystal's structure and ground state.", "The magnetic order is undecided, since the lowest states are too close to rank with confidence. DFT often gives a metal weak moments that the real one lacks, so this one's may not be real."]}, "run_times": {"this_property": ["r²SCAN single point with band energies, 7 runs (16 atoms, 288 k-points, spin-polarised): from 35 s (bands at 35 k-points) to 87 s (bands at 320 k-points) on 16 vCPUs (AMD EPYC), summing to 7.3 min.", "BoltzTraP2, band interpolation and Boltzmann transport, 4 runs (16 atoms, 17 bands): from 4 s (35 irreducible k-points) to 5 s (330 irreducible k-points) on 4 vCPUs (AMD EPYC), summing to 17 s.", "Together these used 2.0 vCPU-hours."]}}